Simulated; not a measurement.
{"formula": "InS", "space_group": "R3m", "property": "large polarons", "method": {"name": "r²SCAN, by Fröhlich's model and Feynman's solution of it, from the band masses, the Born charges and the vibrations at Γ", "program": "dft", "known_error": "In our tests on six simple semiconductors and halides, the electrons' coupling lay within 20% of the value that follows from measurements in five (listed by Devreese, arXiv:cond-mat/0004497) and was half of it in CuCl (whose measured phonon we took from memory), and holes, edges of d or f bands and compounds of Pb, Bi or Po weren't tested."}, "notes": ["Spin–orbit coupling is left out. Where an edge is made of the levels of In, other than s levels, it can change that carrier's mass severalfold, and the other values change with the mass.", "Masses are in electron masses, at the polar phonons' energy from each band edge, and α is the Fröhlich coupling. The model leaves out short-range forces, which can trap a carrier whatever its α.", "Here k is in the reciprocal vectors of the cell that is given."], "caution": "Some of these results are doubtful; see the notes after them.", "values": {"electron_frohlich_coupling": 0.948, "electron_polaron_binding_meV": 26, "electron_polaron_mass_m_e": 0.4, "hole_frohlich_coupling": 1.72, "hole_polaron_binding_meV": 48, "hole_polaron_mass_m_e": 0.84, "mean_longitudinal_polar_phonon_meV": 27}, "structure": {"cell": {"a": 3.824, "c": 22.914}, "sites": [["In", "3a", 0, 0, 0], ["In", "3a", 0, 0, 0.1778], ["S", "3a", 0, 0, 0.3916], ["S", "3a", 0, 0, 0.5964]], "relaxed_in": "r²SCAN", "starting_structure": "a calculated one from the Alexandria database"}, "ground_state": {"method": "r²SCAN", "program": "dft", "energy_above_hull_meV_per_atom": 98, "magnetic_order": "none"}, "notes_on_the_results": {"notes": ["ε∞ is 10.23 and ε₀ is 35.6, and 1/ε∞ − 1/ε₀, as a mean over directions, is 0.0698. The longitudinal polar modes that screen most lie between 17 and 35 meV.", "Electrons, at a point near k = (0.31, 0.32, 1.49): the conductivity mass is 0.33, and α uses ⟨√m⟩² = 0.35. Summed over the polar modes, α is 0.95, and with a mean phonon of 27 meV the length √(ħ/2mω) is 20.3 Å. The polaron is bound by 25.5 meV, and its mass is 0.40. By direction and band, the masses run from about 0.23 to 0.82 or more, so one mass stands for them only roughly. Another valley at the zone-boundary point k = (0, 0.5, 1), 0.10 eV further from the gap, is left out.", "Holes, at the zone-boundary point k = (0, 0, 1.5): the conductivity mass is 0.40, and α uses ⟨√m⟩² = 1.1. Summed over the polar modes, α is 1.72, and with a mean phonon of 27 meV the length √(ħ/2mω) is 11.2 Å. The polaron is bound by 47.8 meV, and its mass is 0.84. With the band's anisotropy, the coupling adds to the polaron's mass, to first order, as α = 3.64 would in a round band. By direction and band, the masses run from about 0.10 to 8.2 or more, so one mass stands for them only roughly.", "Each band within 0.12 eV of an edge is calculated out to 0.4 Å⁻¹ from it, and interpolated smoothly between the calculated directions. The conductivity mass is from the carriers' mean squared speed in those bands, by Boltzmann's weights. Their kT is set to two fifths of the phonons' energy, so that a parabolic band's current would be carried at that energy.", "For the coupling and the range of masses, a band is taken as a parabola in each direction, which understates α and the polaron's mass where it flattens further out. Where it doesn't reach the phonons' energy, the parabola is fitted where it comes nearest to that, and is rough. In the coupling, a split-off band counts by its Boltzmann factor at 300 K, or is left out if it's over 0.04 eV away and flat in some direction. A polaron's mass is the conductivity mass times the factor that Feynman's whole solution gives for the ellipsoid that best fits its band.", "With so narrow a calculated gap, ε∞ and a light band's mass can be far off, and the polarons' values with them.", "The remaining notes are on the crystal's structure and ground state.", "The crystal lies 98 meV per atom above another structure of this formula, one built by analogy with a form of InSe, in space group P6_3/mmc.", "Another structure of this formula, a measured one (COD 1540925) in space group Pnnm, lies 94 meV per atom below the crystal.", "At its size, the gap in r²SCAN is typically 20 to 40% too narrow, by our tests, and can be under half the real one."]}, "run_times": {"this_property": ["r²SCAN DFPT Γ-point phonons, permittivity and Born charges with their ground state (4 atoms, 256 k-points, further k-points of its own for the field's response): 12 s on 16 vCPUs (AMD EPYC).", "r²SCAN single point with band energies, 6 runs (4 atoms, 256 k-points): from 7 s (bands at 1 k-point) to 41 s (bands at 393 k-points) on 4 vCPUs (Intel Xeon), summing to 85 s.", "r²SCAN single point with band energies (4 atoms, 256 k-points, bands at 169 k-points): 9 s on 4 vCPUs (Intel Xeon).", "Together these used 9.5 vCPU-minutes."]}}